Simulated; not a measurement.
{"formula": "CaAu2SiTe4", "space_group": "I222", "property": "effective masses", "method": {"name": "r²SCAN+rVV10 without spin–orbit coupling or phonons, as the bare bands' conductivity masses, averaged over each edge's carriers at 300 K", "program": "The DFT code and BoltzTraP2 26.3.1", "known_error": "In our tests against HSE06 with spin–orbit coupling, r²SCAN's mean masses were 8% off for the electrons of 12 semiconductors and 13% off for the holes of nine, which were mostly too light."}, "notes": ["The layers lie in the ab plane.", "A carrier's mass is the harmonic mean over directions.", "The distance to the next band is the least at one k-point, among the states within 0.1 eV of the edge.", "Spin–orbit coupling on its heavy atoms can change the masses markedly.", "Coordinates of k are in the reciprocal axes of the conventional cell.", "The remaining notes are on the crystal's structure and ground state.", "Without spin–orbit coupling, a narrow gap in r²SCAN+rVV10 of a compound of Sb, Te, Hg or Tl can be too wide as well as too narrow."], "structure": {"cell": {"a": 7.111, "b": 7.618, "c": 9.038}, "sites": [["Ca", "2a", 0, 0, 0], ["Au", "4h", 0.5, 0.3025, 0], ["Si", "2d", 0, 0.5, 0], ["Te", "8k", 0.2022, 0.31, 0.1677]], "relaxed_in": "r²SCAN+rVV10", "starting_structure": "a calculated one from the Alexandria database"}, "values": {"electron_mass_mₑ": 0.38, "electron_masses_by_direction_mₑ": {"along b": 0.33, "along c": 0.39, "along a": 0.42}, "electron_mass_within_layers_mₑ": 0.37, "electron_density_of_states_mass_mₑ": 0.37, "effective_density_of_conduction_states_at_300_K_per_cm3": 5.6e+18, "conduction_bottom_at": "zone-boundary point k = (0, 0, 1)", "distance_to_the_next_conduction_band_eV": 1.3, "hole_mass_mₑ": 0.66, "hole_masses_by_direction_mₑ": {"along b": 0.46, "along c": 0.49, "along a": 2.7}, "hole_mass_within_layers_mₑ": 0.79, "hole_density_of_states_mass_mₑ": 1.2, "effective_density_of_valence_states_at_300_K_per_cm3": 3.2e+19, "valence_top_at": "zone-boundary point k = (0, 0, 1)", "distance_to_the_next_valence_band_eV": 0.29}, "ground_state": {"method": "r²SCAN+rVV10", "program": "dft", "energy_above_hull_meV_per_atom": 96, "magnetic_order": "none"}, "run_times": {"this_property": ["r²SCAN+rVV10 single point with band energies, 2 runs (8 atoms, 96 k-points): 13 s (bands at 1 k-point) and 43 s (bands at 46 k-points) on 4 vCPUs (AMD EPYC).", "r²SCAN+rVV10 single point with band energies, 5 runs (8 atoms, 96 k-points): from 14 s (bands at 125 k-points) to 23 s (bands at 320 k-points) on 16 vCPUs (AMD EPYC), summing to 90 s.", "BoltzTraP2, band interpolation and Boltzmann transport (8 atoms, 3 bands, 413 irreducible k-points): 12 s on 4 vCPUs (AMD EPYC).", "Together these used 29 vCPU-minutes."]}}